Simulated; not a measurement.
{"formula": "Ge4SeS3", "space_group": "Pm", "property": "surface energy and band edges", "of": {"face": "(1 0 -3)", "terminations": ["Ge, with S (out of SeS) at 0.17 Å, S at 2.36 Å, Ge (out of GeS) at 2.52 Å and Ge at 2.87 Å beneath it as cut", "S (out of GeS), with Ge at 0.71 Å, Ge at 1.52 Å, Se (out of SeS) at 2.42 Å and GeS at 2.87 Å beneath it as cut"]}, "method": {"name": "r²SCAN+rVV10 on a slab", "program": "dft"}, "notes": ["The cut isn't flat, but goes round some atoms.", "The cut breaks no bond between nearest neighbours.", "The slab's two sides differ, so its energy and stress are their means, and any pair of numbers is in the order of the terminations.", "The slab is bare and stoichiometric. A learned potential (PET-OMat) chose its cut."], "caution": "Some of these results are doubtful; see the notes after them.", "values": {"mean_surface_energy_J_per_m2": null, "ionisation_energy_eV": null, "electron_affinity_eV": null}, "structure": {"cell": {"a": 4.626, "b": 3.655, "c": 10.96, "beta": 90.07}, "sites": [["Ge", "1a", 0, 0, 0], ["Ge", "1a", 0.4955, 0, 0.3824], ["Ge", "1b", -0.0785, 0.5, 0.4843], ["Ge", "1b", 0.4126, 0.5, 0.8984], ["Se", "1a", 0.7201, 0, 0.8028], ["S", "1a", 0.2169, 0, 0.5641], ["S", "1b", 0.1998, 0.5, 0.3031], ["S", "1b", 0.6994, 0.5, 0.0768]], "relaxed_in": "r²SCAN+rVV10", "starting_structure": "a calculated one from the Open Quantum Materials Database", "slab": {"atoms": 48, "thickness_A": 17.2, "surface_cell": {"a": 3.65, "b": 17.67, "gamma": 90.0}}}, "ground_state": {"method": "r²SCAN+rVV10", "program": "dft", "energy_above_hull_meV_per_atom": 74, "magnetic_order": "none"}, "notes_on_the_results": {"notes": ["As cut, the slab has an electric field inside, from a polar cut or from charge that passes between its sides, and it wasn't relaxed. Another termination of this face needn't have one. Such a field tilts a slab's levels, and makes its energy depend on its thickness. So its figures are unreliable, and none is given as a value.", "The remaining notes are on the crystal's structure and ground state.", "The crystal's relaxation moved far from the starting structure.", "At its size, the gap in r²SCAN+rVV10 is typically 20 to 40% too narrow, by our tests, and can be under half the real one."], "on_the_method": {"known_error": "None applies, since it gives no value."}}, "run_times": {"this_property": ["The learned potential PET-OMat, first guess at the structure, which DFT may not use (8 atoms): 12 s on 4 vCPUs (AMD EPYC).", "The learned potential PET-OMat, screening and relaxations of candidate slabs, 5 runs (at most 128 atoms): from 57 s (1 face) to 2.9 min (13 faces) on 16 vCPUs, summing to 8.4 min.", "r²SCAN+rVV10 single point, 15 runs (cell with vacuum): from 11 s (16 atoms, 56 k-points) to 57 s (48 atoms, 16 k-points) on 16 vCPUs, summing to 8.6 min.", "r²SCAN+rVV10 single point, 10 runs: from 8 s (8 atoms, 20 k-points, cell with vacuum) to 43 s (32 atoms, 5 k-points, cell with vacuum) on 4 vCPUs (AMD EPYC), summing to 3.6 min.", "r²SCAN+rVV10 relaxation in a fixed cell, 8 runs (cell with vacuum): from 7 s (8 atoms, 35 k-points, 4 steps) to 1.7 min (48 atoms, 14 k-points, 6 steps) on 16 vCPUs (AMD EPYC), summing to 5.8 min.", "r²SCAN+rVV10 single point with band energies, 4 runs (cell with vacuum): from 18 s (16 atoms, 56 k-points, bands at 33 k-points) to 1.7 min (48 atoms, 16 k-points, bands at 21 k-points) on 16 vCPUs (AMD EPYC), summing to 4.0 min.", "r²SCAN+rVV10 single point with band energies, 2 runs (8 atoms, bands at 1 k-point): 15 s (96 k-points) and 16 s (120 k-points) on 4 vCPUs (AMD EPYC).", "HSE06 single point with band energies (8 atoms, 96 k-points, bands at 7 k-points): 34 s on 16 vCPUs (AMD EPYC).", "HSE06 single point, 4 runs (cell with vacuum): from 15 s (8 atoms, 20 k-points) to 75 s (32 atoms, 5 k-points) on 16 vCPUs (AMD EPYC), summing to 3.0 min.", "Together these used 8.4 vCPU-hours.", "These runs were for 8 cuts of its faces together."]}}